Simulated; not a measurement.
{"formula": "Ba2PtAuAl4", "space_group": "Amm2", "property": "optical response and colour of a metal", "method": {"name": "r²SCAN", "program": "dft", "known_error": "In our tests on 21 metals, its reflectance near 633 nm missed the measured one by 4 percentage points in the median, but by 19 to 28 in copper, TiN and AuAl₂, and in an earlier test by 38 in VN."}, "notes": ["The spectrum is that of independent particles, without local fields or spin–orbit coupling. The free electrons' damping isn't calculated, but taken as 0.1 eV. The transitions between bands are smeared by 0.1 eV, and their lifetimes, which would smooth peaks and dips, are left out.", "A reflectance is a flat surface's at normal incidence, and the colour is that of its mirror reflection in daylight. They and ε are means over polarisations. The film is free-standing and has that mean ε, and the sunlight is AM1.5G. The sphere is far smaller than the wavelength, and a value for a range is a mean over photon energy. The dip is the lowest clear local minimum from 390 to 750 nm, and its place is only rough.", "The lowest plasmon is taken as the first energy at which ε₁ rises through zero with an ε₂ under 2, or under 5 if that zero is sharp. The strongest peak of energy loss can lie far higher. Over 8 eV ε₁ often grazes zero, so the plasmon can be many eV wide, and another zero could have counted. Its energy hasn't been tested against measurement."], "structure": {"cell": {"a": 7.402, "b": 4.292, "c": 12.562}, "sites": [["Ba", "2a", 0, 0, 0], ["Ba", "2b", 0.5, 0, 0.0874], ["Pt", "2a", 0, 0, 0.2648], ["Au", "2b", 0.5, 0, 0.8178], ["Al", "4c", 0.1815, 0, 0.7302], ["Al", "4c", 0.3061, 0, 0.3564]], "relaxed_in": "r²SCAN", "starting_structure": "a calculated one from the Open Quantum Materials Database"}, "values": {"unscreened_plasma_energy_of_free_electrons_eV": 3.78, "least_unscreened_plasma_energy_over_polarisations_eV": 2.7, "polarisation_of_plasmon_and_onset": "along b", "lowest_plasmon_eV": 11.06, "interband_onset_eV": null, "reflectance_percent": {"450 nm": 40, "550 nm": 45, "633 nm": 51, "650 nm": 52}, "permittivity_at_633_nm": {"ε1": -2.6, "ε2": 12}, "dip_in_reflectance": {"wavelength_nm": 400, "reflectance_percent": 36}, "interband_ε2": {"0.5 eV": 48, "0.75 eV": 39, "1 eV": 26, "1.25 eV": 19, "1.5 eV": 16, "2 eV": 11, "3 eV": 8.2, "5 eV": 5.9}, "plasmonic_quality_−ε1/ε2_at_633_nm": 0.23, "colour_CIELAB": {"L*": 73, "a*": 4, "b*": 7, "C*": 8}, "sunlight_absorbed_by_an_opaque_piece_percent": 46, "daylight_through_a_10_nm_film_percent": 41, "width_of_hyperbolic_range_eV": 0.0, "absorption_of_a_small_sphere_in_water_um2_per_um3": {"400 to 700 nm": 24, "700 to 1350 nm": 7.5}, "mean_interband_ε2_from_800_to_2500_nm": 28}, "ground_state": {"method": "r²SCAN", "program": "dft", "energy_above_hull_meV_per_atom": 16, "magnetic_order": "none"}, "notes_on_the_results": {"notes": ["The free electrons' plasma energy is 3.78 eV (3.9 along a, 4.5 along b and 2.7 along c). The plasmon is given for light polarised along b, where the crystal conducts best. That polarisation's ε₁ first rises through zero at 2.94 eV, but with an ε₂ of 7.6 that is too damped to count as a plasmon. The lowest zero that is sharp, or has little loss, is the plasmon at 11.06 eV.", "Up to 8 eV, the mean ε₂ of the transitions between bands has a local peak of 11 at 3.4 eV. For light polarised along b, the ε₂ of the transitions between bands is already over 1 at 0.3 eV, the lowest energy that is looked at, so no onset is given. A clear window, in which it stays under 1 just above the plasmon, is looked for only where the plasmon lies under 5 eV.", "At 633 nm, by axis, ε is −2.1 + 12i along a, −5.7 + 9.9i along b and −0.10 + 12i along c. Depending on the polarisation, it reflects 50% along a, 57% along b and 46% along c, a contrast of 11 points.", "The absorption of a small sphere of it in water has no strong, clear peak between 0.5 and 5 eV, but rises to 85 μm² per μm³ by 5 eV. The sphere's plasmon needs ε₁ near −3.5 and a small ε₂.", "From 3.34 eV to 5.59 eV, ε₁ is negative for one polarisation and positive for another, and that is the widest of several such stretches. But to count as hyperbolic it has to be larger in size than ε₂ in both, and no such range is 0.05 eV wide. Within that stretch it comes nearest at 4.52 eV, where ε is −3.7 + 6.1i along a, −2.2 + 7.9i along b and 2.9 + 5.9i along c."]}, "run_times": {"this_property": ["r²SCAN single point with independent-particle optics (8 atoms, 300 k-points, 107 bands, k·p interpolation between the k-points): 2.0 min on 4 vCPUs (AMD EPYC)."]}}